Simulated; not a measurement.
{"formula": "MnScInTe3", "space_group": "Pnma", "property": "orbital make-up of the electronic states", "method": {"name": "r²SCAN+rVV10, with Löwdin's projections of the states", "program": "our DFT code", "known_error": "In our tests on 61 crystals, our DFT code and VASP agreed within 0.05 eV on a centre and 1 point on a share nine times in ten, but another choice of orbitals often changes a share by 10 to 60% of itself, and typically moves a centre by 0.1 eV, or by 0.3 for an early metal's d and 0.7 for a metal's p."}, "notes": ["Our DFT code projects the states on free atoms' orbitals, made orthogonal by Löwdin's method, and our own script averages over energy, so counts and shares are approximate.", "A shell's centre is the mean energy of the middle 80% of its filled states, over all its element's atoms, and its marks are the means around their 10% and 90% points. Its count includes its share of the bonds, so a formally empty shell has one too.", "Energies are from the valence-band top, and states are counted down to −12 eV, or −17 for Sc 3d, In 5s, In 5p, Te 5s and Te 5p. A shell may have gaps between its marks, so its centre is a mean and needn't be a level. Weight in a distant band can pull a mark far out, and the centre too.", "The shares of the highest filled and the lowest empty state are means over any states that are degenerate with them. Those within 0.3 eV can differ, since a flatter band nearby can outweigh that state.", "The rest of the states lies in shells that aren't named, such as most elements' outer s, or in no orbital, as between the atoms. Most metals' empty p shells aren't projected on, so their neighbours' counts and shares take in part of that weight.", "The d shell of Sc is wide enough to take in part of the neighbours' states, so its weight in the filled states can be too high.", "These states are calculated without spin–orbit coupling, which would split In 5p and Te 5p.", "The remaining notes are on the crystal's structure and ground state.", "Without a U, the gap in r²SCAN+rVV10 of a compound with moments on an open d shell can be several times too narrow.", "r²SCAN+rVV10 can choose the wrong magnetic order, or give one to a crystal that really has none."], "structure": {"cell": {"a": 14.909, "b": 4.231, "c": 11.41}, "sites": [["Mn", "4c", 0.022, 0.25, 0.094], ["Sc", "4c", 0.4761, 0.25, 0.8461], ["In", "4c", 0.2613, 0.25, 0.5452], ["Te", "4c", 0.0915, 0.25, 0.8748], ["Te", "4c", 0.1469, 0.25, 0.2648], ["Te", "4c", 0.3997, 0.25, 0.0764]], "relaxed_in": "r²SCAN+rVV10", "starting_structure": "a calculated one from the Open Quantum Materials Database"}, "values": {"filled_shells": {"Mn 3d": {"electrons_per_atom": 5.4, "centre_eV": -3.52, "lower_mark_eV": -4.5, "upper_mark_eV": -1.7}, "Sc 3d": {"electrons_per_atom": 1.7, "centre_eV": -2.32, "lower_mark_eV": null, "upper_mark_eV": -0.9}, "In 5s": {"electrons_per_atom": 1.9, "centre_eV": -3.52, "lower_mark_eV": -5.6, "upper_mark_eV": -0.7}, "In 5p": {"electrons_per_atom": 1.1, "centre_eV": null, "lower_mark_eV": null, "upper_mark_eV": -1.6}, "Te 5s": {"electrons_per_atom": 1.8, "centre_eV": -11.11, "lower_mark_eV": -11.7, "upper_mark_eV": -8.9}, "Te 5p": {"electrons_per_atom": 4.6, "centre_eV": -2.63, "lower_mark_eV": -4.7, "upper_mark_eV": -1.0}}, "shares_within_0.3_eV_of_the_valence_band_top_percent": {"Te 5p": 56, "In 5s": 23, "Sc 3d": 8, "Mn 3d": 6, "In 5p": 4, "Te 5s": 1, "the rest": 3}, "shares_within_0.3_eV_of_the_conduction_band_bottom_percent": {"Sc 3d": 48, "Mn 3d": 29, "In 5p": 7, "Te 5p": 6, "Te 5s": 1, "the rest": 9}, "shares_of_the_highest_filled_state_percent": {"Te 5p": 53, "In 5s": 27, "In 5p": 8, "Mn 3d": 4, "Sc 3d": 3, "Te 5s": 1, "the rest": 4}, "shares_of_the_lowest_empty_state_percent": {"Sc 3d": 49, "Mn 3d": 29, "In 5p": 8, "Te 5p": 6, "Te 5s": 1, "the rest": 7}}, "ground_state": {"method": "r²SCAN+rVV10", "program": "our DFT code", "energy_above_hull_meV_per_atom": 39, "magnetic_order": "antiferromagnetic"}, "notes_on_the_results": {"notes": ["Part of In 5p lies far down, among the s bands, which pull its lower mark down to −11.2 eV, and can pull its centre too, which comes out at −4.47 eV, so neither is given as a value.", "Part of Sc 3d lies far down, among the s bands, which pull its lower mark down to −7.0 eV, so that isn't given as a value."]}, "run_times": {"this_property": ["Our DFT code, r²SCAN+rVV10 single point with density of states (24 atoms, 63 k-points, 260-point k-mesh for the density of states, spin-polarised): 8.9 min on 16 vCPUs (Intel Xeon)."]}}